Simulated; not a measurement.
{"formula": "Sr2MgMoO6", "space_group": "I4/m", "property": "point defect", "of": {"defect": "Mo vacancy"}, "method": {"name": "HSE06 supercell at one k-point, with the atoms held where r²SCAN left them after a search in PBEsol, and corrected for its size", "program": "VASP 6.6.1, with our DFT code for the band gap and the permittivities, and pydefect 0.10.1 for the correction", "known_error": "This sort of defect wasn't checked systematically, but donors' levels deeper than 0.1 eV were 0.3 eV from measured ones on average, and anion vacancies' 0.5 eV."}, "notes": ["Charges from +4 to −6 were calculated, in a supercell of 60 atoms whose images lie 9.6 Å apart. There, at one mean-value k-point, away from Γ, VASP relaxed 85 defect structures with PBEsol, and then, with r²SCAN, the best at each charge that the defect held. A relaxation stops, often at its first step in the second functional, once it is predicted to gain under 4 meV more in the first or 8 meV in the second, and that gain is counted. One that runs out of steps may have up to 50 meV left. The size correction (after Kumagai and Oba) uses a static permittivity of 21 to 25 by axis.", "Each charge's spin was chosen at a k-point that splits degenerate levels, and in PBEsol unless another came close there, so a higher one may be the true one. Only the nearest neighbours are listed, so longer bonds may be left out.", "The remaining notes are on the crystal's structure and ground state.", "A measured crystal that otherwise matches it is reported with a distortion to a lower symmetry, which the calculated one lacks.", "The gap in r²SCAN is typically 20 to 30% too narrow, by our tests."], "caution": "Some of these results are doubtful; see the notes after them.", "structure": {"cell": {"a": 5.559, "c": 7.96}, "sites": [["Sr", "4d", 0, 0.5, 0.25], ["Mg", "2a", 0, 0, 0], ["Mo", "2b", 0, 0, 0.5], ["O", "4e", 0, 0, 0.259], ["O", "8h", 0.2239, 0.2946, 0]], "relaxed_in": "r²SCAN", "starting_structure": "a calculated one from the Materials Project"}, "values": {"host_band_gap_eV": 3.54, "stable_charges": null, "transition_levels": [{"charges": "+4/+3", "above_valence_band_eV": 0.27, "below_conduction_band_eV": 3.28}, {"charges": "+3/+2", "above_valence_band_eV": 0.84, "below_conduction_band_eV": 2.7}, {"charges": "+2/-2", "above_valence_band_eV": null, "below_conduction_band_eV": null}, {"charges": "-2/-6", "above_valence_band_eV": null, "below_conduction_band_eV": null}]}, "ground_state": {"method": "r²SCAN", "program": "our DFT code", "energy_above_hull_meV_per_atom": 0, "magnetic_order": "none"}, "notes_on_the_results": {"notes": ["VASP then ran HSE06 on twelve of the defect's structures and on the perfect cell, with the atoms held. Those are the states that were stable in r²SCAN or might become so, and the hybrid hasn't tested any other charge. The valence-band top is the perfect cell's highest level, moved by r²SCAN's step from its k-point to the true top, and the gap of 3.5 eV is HSE06's by our DFT code.", "A hybrid can put a charge's structures and spins in another order than r²SCAN does, and tends to favour bonds between anions. So any other one that r²SCAN had relaxed was to be repeated too, if by r²SCAN's differences of energy it would come within 0.2 eV of being stable in HSE06, or within 0.8 eV where it has more such bonds than r²SCAN's choice. That added one run, at a charge of +4, but that changes none of the stable states.", "The level (+4/+3) lies 0.27 eV above the valence-band top and 3.28 eV below the conduction-band bottom. (+3/+2) lies 0.84 eV above the valence-band top and 2.70 eV below the conduction-band bottom.", "At a charge of −6, its 6 nearest O (at first 1.91 Å away) move about 0.25 Å outwards. At a charge of −2, one O atom nearby moves 1.5 Å towards the site, and then has 2 O at 1.46 to 1.49 Å. At a charge of +2, one O atom nearby moves 1.7 Å, and then has 2 O at 1.46 Å, while one other O atom moves 1.7 Å, and 6 atoms have between them formed 4 O–O bonds of 1.46 Å. At a charge of +3, with one unpaired electron and 97% of the atoms' spin on six O, one O atom nearby moves 2.0 Å, into the empty site, and then has 2 O at 1.41 Å, while one other O atom moves 2.0 Å, and 6 atoms have between them formed 4 O–O bonds of 1.41 Å. At a charge of +4, with two unpaired electrons and 82% of the atoms' spin on four O, one O atom nearby moves 1.6 Å, and then has 1 O at 1.30 Å, while 2 other O atoms move 1.3 to 1.4 Å, and 6 atoms have between them formed 3 O–O bonds of 1.30 Å.", "At a charge of +4, HSE06 leaves a force of 1.5 eV/Å, net of any in the perfect cell, on an atom, so that state might gain up to some tenths of an eV by relaxing.", "At a charge of +4, +1 and 0 at least one starting structure didn't settle, or rearranged the whole cell, and is left out. At a charge of −4 or above, the vacancy's holes can bond the anions around it in many ways. So further starting structures brought those anions together, or moved one towards the empty site. The most promising new structures, if any, were also relaxed in r²SCAN, and count where it finds them clearly lower. A still lower one isn't ruled out. That near the valence-band top, and at so high a charge, (+4/+3) may not lie in the gap at all, given the error of the correction for the cell's size. At a charge of −6 the correction for the cell's size is 5.9 eV. It takes the charge as a point, and hasn't been tested here at so high a charge, so what rests on that state is less sure than usual.", "The study in r²SCAN has these doubts, which the hybrid hasn't tested. With the Fermi level at the conduction-band bottom, Mg on Mo's site and a distant vacancy of Mg together may cost less, so there this vacancy may turn into such a pair.", "In the study in r²SCAN, the last hole at a charge of +4 is bound hardly more deeply, if at all, than one that traps itself in the perfect crystal, which gains 0.55 eV with its self-interaction avoided. So it may belong or pass to the host, and that charge may not be stable. In such a compound of Mo, HSE06's gap may be too wide as well as too narrow, and the levels' depths err with it.", "Separate calculations, on this crystal or similar ones, suggest that, at a charge of −3, −4, −5 or −6, the vacancy may have a lower structure than this search found, in which an atom of another element has left its own site for the empty one. So the values that this is estimated to change most aren't given, and others may be off by some tenths of an eV. The other values and notes are for the structures that were found, which may persist behind a barrier that wasn't calculated."]}, "run_times": {"this_property": ["Our DFT code, r²SCAN single point (10 atoms, 4×4×4 k-mesh): 7 s on 4 vCPUs (AMD EPYC).", "Our DFT code, HSE06 single point with band energies (10 atoms, 4×4×4 k-mesh, bands at 3 k-points): 27 s on 16 vCPUs (AMD EPYC).", "Our DFT code, r²SCAN single point with band energies (10 atoms, 6×6×6 k-mesh, bands at 4 k-points): 8 s on 4 vCPUs (AMD EPYC).", "Our DFT code, r²SCAN DFPT Γ-point phonons, permittivity and Born charges with their ground state (10 atoms, 5×5×5 k-mesh, further k-points of its own for the field's response): 13 s on 16 vCPUs (AMD EPYC).", "pydefect, finite-size charge corrections, 112 runs: 2 to 5 s each on 4 vCPUs, summing to 4.6 min.", "Its runs, timed or not, include those on the perfect crystal, and the semilocal search for the defect's structures."]}}